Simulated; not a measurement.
{"formula": "BaIrPd2In4", "space_group": "R-3m", "property": "plasma frequency and Fermi velocity", "method": {"name": "r²SCAN", "program": "The DFT code and BoltzTraP2 26.3.1", "known_error": "In our tests on 28 metals, its plasma frequencies missed the measured ones by 13% in the median and were mostly too high, most of all in the magnets Fe and FeSn, at 1.7 and 2.6 times the measured."}, "notes": ["BoltzTraP2 interpolated the bands from 144 irreducible k-points. The sums over the Fermi surface are at 300 K, without spin–orbit coupling. The plasma frequency is Drude's, unscreened. All electrons are taken to have one mean free path λ, which isn't calculated. Correlations that make electrons heavier are left out."], "values": {"plasma_frequency_eV": 4.38, "rms_fermi_velocity_1e5_m_per_s": 6.39, "resistivity_times_mean_free_path_1e-16_ohm_m2": 17.6, "lowest_plasma_frequency_eV": 2.45, "highest_plasma_frequency_eV": 5.08, "resistivity_times_mean_free_path_along_best_axis_1e-16_ohm_m2": 13.5, "resistivity_times_mean_free_path_along_worst_axis_1e-16_ohm_m2": 44.2}, "structure": {"cell": {"a": 4.549, "c": 31.205}, "sites": [["Ba", "3a", 0, 0, 0], ["Ir", "3b", 0, 0, 0.5], ["Pd", "6c", 0, 0, 0.2264], ["In", "6c", 0, 0, 0.1359], ["In", "6c", 0, 0, 0.4095]], "relaxed_in": "r²SCAN", "starting_structure": "a calculated one from the Alexandria database"}, "ground_state": {"method": "r²SCAN", "program": "dft", "energy_above_hull_meV_per_atom": 54, "magnetic_order": "none"}, "notes_on_the_results": {"notes": ["The plasma frequency is 5.08 eV in the ab plane and 2.45 along c, with a root mean square of 4.38. On their own k-mesh, these sums have 0.42 states per eV and atom at the Fermi level.", "The resistivity times λ is 13.5 × 10⁻¹⁶ Ω m² in the ab plane and 44.2 along c, with a harmonic mean of 17.6."]}, "run_times": {"this_property": ["r²SCAN single point with band energies (8 atoms, 338 k-points, bands at 50 k-points): 21 s on 4 vCPUs (AMD EPYC).", "r²SCAN single point with band energies, 2 runs (8 atoms, 338 k-points): 12 s (bands at 144 k-points) and 20 s (bands at 320 k-points) on 16 vCPUs (AMD EPYC).", "BoltzTraP2, band interpolation and Boltzmann transport, 2 runs (8 atoms, 5 bands): 7 s (144 irreducible k-points) and 8 s (50 irreducible k-points) on 4 vCPUs (AMD EPYC).", "Together these used 11 vCPU-minutes."]}}